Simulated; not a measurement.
{"formula": "CoV2Se4", "space_group": "C2/m", "property": "a calculation that gave no result", "of": {"calculation": "magnetocrystalline anisotropy", "settings": {"functional": "r2SCAN", "self-consistent": false}}, "method": {"name": "magnetocrystalline anisotropy, for the crystal as relaxed in r²SCAN", "program": "dft"}, "notes": ["The remaining notes are on the crystal's structure and ground state.", "r²SCAN's large moments can open a gap in a chalcogenide or pnictide of Fe, Co or Ni that is really a metal, as FeSe is, though a real gap may also be over twice as wide.", "r²SCAN can choose the wrong magnetic order, or give one to a crystal that really has none."], "caution": "The crystal's structure or ground state is in some doubt; see the notes after the results.", "structure": {"cell": {"a": 13.132, "b": 3.644, "c": 6.22, "beta": 117.33}, "sites": [["Co", "2a", 0, 0, 0], ["V", "4i", 0.2549, 0, 0.2925], ["Se", "4i", 0.115, 0, 0.4517], ["Se", "4i", 0.3646, 0, 0.0248]], "relaxed_in": "r²SCAN", "starting_structure": "a calculated one from the Materials Project"}, "ground_state": {"method": "r²SCAN", "program": "dft", "energy_above_hull_meV_per_atom": 19, "magnetic_order": "antiferromagnetic", "kind_of_order_is_decided_in_this_method": false}, "notes_on_the_results": {"notes": ["The anisotropy is not settled, since the spins' response to spin–orbit coupling comes out unstable. An unstable response may be the method's fault, or the calculated collinear order may be no minimum.", "The remaining notes are on the crystal's structure and ground state.", "The magnetic order is undecided, since the lowest states are too close to rank with confidence."]}, "run_times": {"this_calculation": ["r²SCAN single point with force-theorem magnetic anisotropy, stopped by an error, 3 runs (14 atoms, 80 k-points, spin-polarised): 37 s to 1.7 min each on 16 vCPUs (AMD EPYC), summing to 3.2 min."]}}